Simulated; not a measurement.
{"formula": "Li2MnInS4", "space_group": "P2/m", "property": "magnetic ground state among collinear orders", "method": {"name": "r²SCAN", "program": "dft", "known_error": "On metals of V to Ni other than oxides and halides in our tests, it told rightly whether a magnet has a net moment or is an antiferromagnet in 82 of 96, made strong magnets' net moments 14% too large on average, and gave moments to 13 of 22 that have no magnetic order. Its competing phases and elements may have used any of our builds. Put on one zero, their energies agreed within 0.13 meV per atom in nine of ten, but about one magnetic run in fifty ended in another state."}, "notes": ["The moments are spins alone, and a site's is that within a sphere whose radius is about 0.4 of its atom's shortest bond.", "A label such as S1 counts that element's sites, in the structure's order.", "The polarisation is averaged over about 0.1 eV.", "Without a U, r²SCAN can turn an insulating sulfide or selenide with moments into a metal, as r²SCAN did GaV₄S₈ in our tests, though most such metals had no gap in HSE06 either.", "r²SCAN can give a metal moments that are too large, or that the real one lacks, and can choose the wrong order."], "caution": "Some of these results are doubtful; see the notes after them.", "values": {"magnetic_order": "ferromagnetic", "kind_of_order_is_decided_in_this_method": true, "net_moment_μB_per_formula_unit": 4.0, "magnetisation_T": 0.33, "site_moments_μB": {"Mn": 3.87, "S1": -0.05, "S2": -0.03}, "spin_polarisation_at_fermi_level_percent": 100, "whole_band_gap_of_the_insulating_spin_eV": 1.69, "list_of_orders": [{"order": "parallel spins", "energy_meV_per_magnetic_atom": 0}, {"order": "spins opposed in none of the Mn–Mn pairs at 3.67 Å, none at 6.30 Å and half at 6.43 Å", "energy_meV_per_magnetic_atom": 20}, {"order": "spins opposed in all of the Mn–Mn pairs at 3.67 Å, all at 6.30 Å and all at 6.43 Å", "energy_meV_per_magnetic_atom": 24}, {"order": "spins opposed in none of the Mn–Mn pairs at 3.67 Å, none at 6.30 Å and all at 6.43 Å", "energy_meV_per_magnetic_atom": 36}]}, "structure": {"cell": {"a": 6.314, "b": 3.662, "c": 6.438, "beta": 108.99}, "sites": [["Li", "1a", 0, 0, 0], ["Li", "1e", 0.5, 0.5, 0], ["Mn", "1f", 0, 0.5, 0.5], ["In", "1g", 0.5, 0, 0.5], ["S", "2m", 0.2356, 0, 0.7356], ["S", "2n", 0.2374, 0.5, 0.2634]], "relaxed_in": "r²SCAN", "starting_structure": "a calculated one from the Alexandria database"}, "ground_state": {"method": "r²SCAN", "program": "dft", "energy_above_hull_meV_per_atom": 55}, "notes_on_the_results": {"notes": ["By their coarse meshes of k-points, the list's energies can be several meV off.", "This is the lowest state found from ten collinear starts. The list's distances and energies, per Mn, are from rougher runs with fewer k-points, on the structure relaxed from parallel spins. With the two compared states relaxed and with the full k-points, the best other state of short period (spins opposed in all of the pairs at 3.67 Å, all at 6.30 Å and all at 6.43 Å) lies 28 meV per Mn higher. An order that turns over less often, as with two layers up and two down, or unevenly, as with one spin in four, lies closer to parallel spins, at +20 meV per Mn in the rougher runs, but isn't counted as the best other state. The list leaves out further states, from +42 up.", "It is a half-metal, with its gap in the minority spin."]}}